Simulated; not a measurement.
{"formula": "BaAg2S2", "space_group": "I4/mmm", "property": "spin–orbit splittings at the band edges", "method": {"name": "r²SCAN with spin–orbit coupling", "program": "dft", "known_error": "In our tests on 11 semiconductors with no atom heavier than tellurium, r²SCAN's split-off energies were typically 5% under the measured ones (in Carrier and Wei, arXiv:cond-mat/0403409), while its gaps are usually too narrow, and its spin splittings have had only one test against measurement (Sakano et al., arXiv:1205.3005)."}, "notes": ["The bands, and so the gap, were made self-consistent with spin–orbit coupling, with no atom moved.", "The crystal has an inversion, which with time reversal keeps every level twofold, so no band's spins are split.", "Coordinates of k are in the reciprocal axes of the conventional cell.", "The remaining notes are on the crystal's structure and ground state.", "r²SCAN puts Cu's and Ag's filled d levels too high, so such a compound's gap is typically 0.6 to 1.1 eV too narrow, and can close."], "caution": "The crystal's structure or ground state is in some doubt; see the notes after the results.", "structure": {"cell": {"a": 4.075, "c": 13.706}, "sites": [["Ag", "4d", 0, 0.5, 0.25], ["Ba", "2a", 0, 0, 0], ["S", "4e", 0, 0, 0.3774]], "relaxed_in": "r²SCAN", "starting_structure": "a calculated one from the Open Quantum Materials Database"}, "values": {"r²SCAN_gap_without_the_coupling_eV": 1.38, "r²SCAN_gap_with_the_coupling_eV": 1.37, "valence_top_at": "near k = (0.15, 0.15, 1)", "conduction_bottom_at": "Γ", "valence_spin_splitting_meV": 0, "valence_spin_splitting_coefficient_α_eV_Å": 0, "conduction_spin_splitting_meV": 0, "conduction_spin_splitting_coefficient_α_eV_Å": 0}, "ground_state": {"method": "r²SCAN", "program": "dft", "energy_above_hull_meV_per_atom": 44, "magnetic_order": "none"}, "notes_on_the_results": {"notes": ["Without the coupling, neither edge is a threefold level that lies clear of the other bands, so no split-off energy is given.", "The remaining notes are on the crystal's structure and ground state.", "The crystal lies 44 meV per atom above another structure of this formula, one from our own calculations in space group R-3.", "Another structure of this formula, a measured one (COD 1509711) in space group P-3m1, lies 18 meV per atom below the crystal."]}, "run_times": {"this_property": ["r²SCAN+SOC single point with band energies (5 atoms, 72 k-points, with a search for the band edges over many further k-points): 7 s on 16 vCPUs (AMD EPYC)."]}}